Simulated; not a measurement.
{"formula": "Fe4Ti2O9", "space_group": "Cc", "property": "spontaneous polarisation and its reversal", "method": {"name": "r²SCAN+U (U = 2.5 eV on Fe and 1.4 eV on Ti), with a search for a non-polar structure from which the Berry phase could be followed, at 0 K", "program": "The DFT code, with our own scripts for that search", "known_error": "The error of these figures isn't known, since our tests against measurement counted no such run."}, "notes": ["Of six far references that were found, DFT was given only the two that a learned potential, PET-OMat, chose after relaxing each itself. No value here is the potential's.", "References were sought only in the crystal's primitive cell. An antipolar order that needs a larger cell wasn't tried, and could lie far lower, even below the crystal.", "The search can miss a real ferroelectric, as in our tests it did NaNO₂, which reverses by turning its groups.", "The remaining notes are on the crystal's structure and ground state.", "In our tests on oxides, the gap in r²SCAN with a U missed measured ones by 0.5 eV on average, and was about as often too wide as too narrow.", "r²SCAN+U can choose the wrong magnetic order, or give one to a crystal that really has none."], "caution": "Some of these results are doubtful; see the notes after them.", "values": {"spontaneous_polarisation_μC_per_cm2": null, "switching_barrier_upper_bound_meV_per_atom": null, "polar_well_depth_upper_bound_meV_per_atom": null, "ideal_switching_field_upper_bound_MV_per_cm": null}, "structure": {"cell": {"a": 9.684, "b": 5.086, "c": 12.725, "beta": 93.93}, "sites": [["Fe", "4a", 0, 0.0061, 0], ["Fe", "4a", 0.0555, 0.0017, 0.2379], ["Fe", "4a", 0.1686, 0.4892, 0.832], ["Fe", "4a", 0.3406, -0.0125, 0.6649], ["Ti", "4a", 0.2189, 0.4895, 0.5707], ["Ti", "4a", 0.3863, 0.0024, 0.3955], ["O", "4a", 0.019, 0.1885, 0.8665], ["O", "4a", 0.0783, 0.3472, 0.4776], ["O", "4a", 0.1388, 0.1827, 0.0962], ["O", "4a", 0.191, 0.2959, 0.6889], ["O", "4a", 0.245, 0.1325, 0.3085], ["O", "4a", 0.3121, 0.3283, 0.9356], ["O", "4a", 0.3573, 0.1987, 0.5215], ["O", "4a", 0.409, 0.3731, 0.1356], ["O", "4a", 0.481, 0.1579, 0.7739]], "relaxed_in": "r²SCAN+U (U = 2.5 eV on Fe and 1.4 eV on Ti)", "starting_structure": "a calculated one from the Materials Project"}, "ground_state": {"method": "r²SCAN+U", "program": "dft", "energy_above_hull_meV_per_atom": 27, "magnetic_order": "antiferromagnetic"}, "notes_on_the_results": {"notes": ["Those differ slightly, which adds to the error of any difference between the runs, and can by itself fail a check.", "This run failed a check, so its figures are only in these notes, as calculated, and aren't given as values. The non-polar structure that was found is so distant that, without a firm path to it, it says little of the polar well.", "No polarisation or barrier is given. The reference is a non-polar structure halfway to the reversed crystal, but a point on the way to it couldn't be calculated. Each atom is taken straight to a nearby place of its kind in the reversed copy, so routes on which a group turns far, and most on which layers slide, aren't tried.", "Relaxed with its symmetry held, the reference has space group C2/c, and came out 53.6 meV per atom above the crystal.", "With its own axes and origin, it has a = 10.828 Å, b = 5.108 Å, c = 12.572 Å and beta = 98.96°, with Fe at 8f (0.034, 0.0916, 0.1279), Fe at 8f (0.1553, 0.4786, 0.814), Ti at 8f (0.2447, 0.0146, 0.4305), O at 4e (0, 0.353, 0.25), O at 8f (0.0922, 0.1539, 0.8601), O at 8f (0.1365, 0.3173, 0.456), O at 8f (0.1876, 0.1711, 0.0783) and O at 8f (0.2181, 0.317, 0.6895).", "Another reference, in space group C2/c, lies 142 meV per atom above the crystal. It gives no polarisation, since a point on the way to it couldn't be calculated.", "The lowest reference did relax, but we give no depth for the polar well where a calculation on its route failed or is in doubt.", "The search found only far references, which take a large shear, or a shift of over 1.2 Å for some atom or 0.56 Å as a root mean square. A real crystal may well not switch by so long a route.", "With a U this crystal's electrons have several states, which weren't searched again in the reference. That could therefore lie lower, so its energy, the well's depth and the field aren't given as values. Where a reference slides back into the crystal, it is relaxed again from a symmetric filling of the orbitals, which can leave it tens of meV per atom too high."]}, "run_times": {"this_property": ["The learned potential PET-OMat, screening of polarisation-switching paths (30 atoms, 6 paths): 84 s on 4 vCPUs (AMD EPYC).", "r²SCAN+U relaxation, 5 runs (30 atoms, spin-polarised): from 3.7 min (30 k-points, 16 steps) to 34 min (160 k-points, 12 steps) on 16 vCPUs (Intel Xeon), summing to 53 min.", "r²SCAN+U single point (30 atoms, 120 k-points, spin-polarised): 5.2 min on 16 vCPUs (Intel Xeon).", "r²SCAN+U single point with band energies, 2 runs (30 atoms, 160 k-points, spin-polarised): 13 min (bands at 74 k-points) and 20 min (bands at 127 k-points) on 16 vCPUs (Intel Xeon).", "r²SCAN+U single point with Berry-phase polarisation, 5 runs (30 atoms, 50 k-points, spin-polarised): 2.5 to 17 min each on 16 vCPUs, summing to 44 min.", "r²SCAN+U single point with Berry-phase polarisation, with its SCF unconverged, 7 runs (30 atoms, 50 k-points, spin-polarised): 8.9 to 17 min each on 16 vCPUs (Intel Xeon), summing to 79 min.", "r²SCAN+U single point with band energies, 2 runs (30 atoms, 120 k-points, spin-polarised): 3.7 min (bands at 102 k-points) and 6.0 min (bands at 97 k-points) on 16 vCPUs (Intel Xeon).", "r²SCAN+U single point with Berry-phase polarisation, 5 runs (30 atoms, 50 k-points, spin-polarised): 63 s to 2.3 min each on 16 vCPUs (Intel Xeon), summing to 7.8 min.", "Together these used 62 vCPU-hours."]}}